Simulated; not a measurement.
{"formula": "YAgO", "space_group": "P4/nmm", "property": "relaxed structure and formation energy", "method": {"name": "r²SCAN", "program": "dft", "known_error": "On oxides and halides in our tests, it missed measured formation enthalpies by 0.07 eV per atom and volumes by 1% on average. Its competing phases and elements may have used any of our builds. Put on one zero, their energies agreed within 0.13 meV per atom in nine of ten, but about one magnetic run in fifty ended in another state."}, "notes": ["A learned potential took the relaxation's first steps, and DFT finished it. No distortion of lower symmetry was looked for, except any that an order of spins or orbitals brings, so the crystal may be unstable against one.", "The hull is built from a list of measured and predicted phases of these elements, in the same method. Most of those were relaxed by a learned potential and then loosely by DFT, which in a few left the potential's cell as it was.", "In our tests the cohesive energies of 22 transition metals missed by 0.4 eV per atom on average, and a compound carries its elements' errors in proportion.", "The states at the Fermi level are averaged over about 0.1 eV.", "The formation energy is relative to fcc Ag, hcp Y (ferromagnetic in r²SCAN, unlike the real metal; the moments lower that metal by about 40 meV per Y atom) and O₂ molecules.", "Our list of phases has no other structure of this formula, so none was compared.", "r²SCAN puts Cu's and Ag's filled d levels too high, so such a compound's gap is typically 0.8 to 1.5 eV too narrow, and can close."], "structure": {"origin_choice": 2, "cell": {"a": 3.84, "c": 7.476}, "sites": [["Ag", "2c", 0.25, 0.25, 0.4385], ["Y", "2c", 0.25, 0.25, 0.8517], ["O", "2a", 0.75, 0.25, 0]], "relaxed_in": "r²SCAN", "before_relaxation": {"source": "a calculated one from the Open Quantum Materials Database", "space_group": "P4/nmm", "origin_choice": 2, "cell": {"a": 3.864, "c": 7.449}, "sites": [["Ag", "2c", 0.25, 0.25, 0.4364], ["Y", "2c", 0.25, 0.25, 0.8503], ["O", "2a", 0.75, 0.25, 0]]}}, "values": {"formation_energy_eV_per_atom": -2.186, "energy_above_hull_meV_per_atom": 81, "cohesive_energy_eV_per_atom": 5.46, "band_gap_eV": 0.0, "states_at_fermi_level_per_eV_per_atom": 0.09, "unenhanced_sommerfeld_coefficient_mJ_per_K2_per_mol_of_atoms": 0.2, "density_g_per_cm3": 6.41, "volume_Å3_per_atom": 18.37, "magnetic_order": "none", "dimensions_of_bonding": 3, "is_polar": false, "nearest_neighbours_Å": {"Y–O": 2.22, "Ag–Ag": 2.87}, "neighbours": {"Ag": "4 Ag at 2.87 Å and 5 Y (1 at 3.09 and 4 at 3.48 Å)", "Y": "4 O at 2.22 Å, 5 Ag (1 at 3.09 and 4 at 3.48 Å) and 4 Y at 3.51 Å", "O": "4 Y at 2.22 Å [OY₄ tetrahedron, angles 104 to 120°]"}, "lowest_mixture_of_other_formulas": [{"formula": "Y2O3", "space_group": "Ia-3", "share_of_atoms": 0.556, "formation_energy_eV_per_atom": -3.871, "structure_is_from": "the Materials Project"}, {"formula": "Y14Ag51", "space_group": "P-6", "share_of_atoms": 0.314, "formation_energy_eV_per_atom": -0.239, "structure_is_from": "the Materials Project"}, {"formula": "YAg2", "space_group": "I4/mmm", "share_of_atoms": 0.13, "formation_energy_eV_per_atom": -0.315, "structure_is_from": "the Materials Project"}], "energy_above_that_mixture_meV_per_atom": 81}, "notes_on_the_results": {"notes": ["Through its 4 O, Y shares edges with 4 Y, and corners with 4 Y (Y–O–Y 120°). That count leaves out Ag.", "No lower state came from starting with parallel spins.", "It has no gap, as the valence and conduction bands overlap, by at least 0.33 eV."]}, "run_times": {"relaxation_and_ground_state": ["The learned potential PET-MAD, first guess at the structure, which DFT may not use (6 atoms): 12 s on 4 vCPUs (AMD EPYC).", "r²SCAN single point, 5 runs (6 atoms): from 4 s (294 k-points, spin-polarised, light settings) to 21 s (810 k-points) on 4 vCPUs (AMD EPYC), summing to 42 s.", "r²SCAN relaxation (6 atoms, 384 k-points, 7 steps): 11 s on 4 vCPUs (AMD EPYC).", "r²SCAN single point with band energies, 3 runs (6 atoms, 384 k-points): from 5 s (bands at 14 k-points) to 7 s (bands at 7 k-points) on 4 vCPUs (AMD EPYC), summing to 18 s.", "r²SCAN single point with band energies (6 atoms, 384 k-points, bands at 614 k-points): 10 s on 16 vCPUs (Intel Xeon).", "Together these used 8.2 vCPU-minutes."]}}